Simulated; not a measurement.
{"formula": "ScRuPdZn", "space_group": "Pmmm", "property": "relaxed structure and formation energy", "method": {"name": "r²SCAN", "program": "dft", "known_error": "On alloys and other crystals with few anions or none in our tests, it missed measured formation enthalpies by 0.05 eV per atom and volumes by 1.5% on average. Its competing phases and elements may have used any of our builds. Put on one zero, their energies agreed within 0.13 meV per atom in nine of ten, but about one magnetic run in fifty ended in another state."}, "notes": ["A learned potential took the relaxation's first steps, and DFT finished it. No distortion of lower symmetry was looked for, except any that an order of spins or orbitals brings, so the crystal may be unstable against one.", "The hull is built from a list of measured and predicted phases of these elements, in the same method. Most of those were relaxed by a learned potential and then loosely by DFT, which in a few left the potential's cell as it was.", "In our tests the cohesive energies of 22 transition metals missed by 0.4 eV per atom on average, and a compound carries its elements' errors in proportion.", "The states at the Fermi level are averaged over about 0.1 eV.", "Our list of phases has no other structure of this formula, so none was compared."], "structure": {"cell": {"a": 3.305, "b": 4.208, "c": 4.318}, "sites": [["Sc", "1a", 0, 0, 0], ["Ru", "1f", 0.5, 0.5, 0], ["Pd", "1d", 0.5, 0, 0.5], ["Zn", "1g", 0, 0.5, 0.5]], "relaxed_in": "r²SCAN", "before_relaxation": {"source": "a calculated one from the Alexandria database", "space_group": "Pmmm", "cell": {"a": 3.335, "b": 4.233, "c": 4.372}, "sites": [["Sc", "1a", 0, 0, 0], ["Ru", "1f", 0.5, 0.5, 0], ["Pd", "1d", 0.5, 0, 0.5], ["Zn", "1g", 0, 0.5, 0.5]]}}, "values": {"formation_energy_eV_per_atom": -0.598, "energy_above_hull_meV_per_atom": 6, "cohesive_energy_eV_per_atom": 4.57, "band_gap_eV": 0.0, "states_at_fermi_level_per_eV_per_atom": 0.37, "unenhanced_sommerfeld_coefficient_mJ_per_K2_per_mol_of_atoms": 0.86, "density_g_per_cm3": 8.79, "volume_Å3_per_atom": 15.01, "magnetic_order": "none", "dimensions_of_bonding": 3, "is_polar": false, "nearest_neighbours_Å": {"Pd–Zn": 2.68, "Sc–Ru": 2.68}, "neighbours": {"Sc": "4 Ru at 2.68 Å, 4 Pd at 2.72 Å, 4 Zn at 3.01 Å and 2 Sc at 3.31 Å", "Ru": "4 Sc at 2.68 Å, 4 Zn at 2.72 Å and 4 Pd at 3.01 Å", "Pd": "4 Zn at 2.68 Å, 4 Sc at 2.72 Å and 4 Ru at 3.01 Å", "Zn": "4 Pd at 2.68 Å, 4 Ru at 2.72 Å and 4 Sc at 3.01 Å"}, "shortest_distances_of_other_pairs_Å": {"Ru–Ru": 3.31, "Pd–Pd": 3.31, "Zn–Zn": 3.31}, "lowest_mixture_of_other_formulas": [{"formula": "Sc2RuPd", "space_group": "P4/mmm", "share_of_atoms": 0.4, "formation_energy_eV_per_atom": -0.845, "structure_is_from": "OQMD"}, {"formula": "PdZn", "space_group": "P4/mmm", "share_of_atoms": 0.3, "formation_energy_eV_per_atom": -0.596, "structure_is_from": "the Materials Project"}, {"formula": "ScRuZn2", "space_group": "I4/mmm", "share_of_atoms": 0.2, "formation_energy_eV_per_atom": -0.438, "structure_is_from": "Alexandria"}, {"formula": "Ru", "share_of_atoms": 0.1}], "energy_above_that_mixture_meV_per_atom": 6}, "notes_on_the_results": {"notes": ["The formation energy is relative to hcp Sc (ferromagnetic in r²SCAN, unlike the real metal; the moments lower that metal by about 40 meV per Sc atom), hcp Ru, fcc Pd (ferromagnetic in r²SCAN, unlike the real metal; the moments lower that metal by about 10 meV per Pd atom) and hcp Zn.", "No lower state came from starting with parallel or opposed spins."]}, "run_times": {"relaxation_and_ground_state": ["The learned potential PET-MAD, first guess at the structure, which DFT may not use (4 atoms): 8 s on 4 vCPUs (AMD EPYC).", "r²SCAN single point, 11 runs: from 6 s (4 atoms, 504 k-points, light settings) to 17 s (8 atoms, 252 k-points, spin-polarised, light settings) on 4 vCPUs (AMD EPYC), summing to 1.8 min.", "r²SCAN relaxation (4 atoms, 576 k-points, 5 steps): 11 s on 4 vCPUs (AMD EPYC).", "r²SCAN relaxation (4 atoms, 3,388 k-points, 5 steps): 13 s on 16 vCPUs (AMD EPYC).", "r²SCAN single point with band energies (4 atoms, 756 k-points, bands at 570 k-points): 12 s on 4 vCPUs (AMD EPYC).", "Together these used 13 vCPU-minutes."]}}